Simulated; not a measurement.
{"formula": "ZnAl2S4", "space_group": "I-42m", "property": "refractive index and optical absorption", "method": {"name": "r²SCAN by independent particles, moved to HSE06's gap, without excitons, local fields, phonons or spin–orbit coupling", "program": "dft", "known_error": "In our tests on 54 crystals with direct gaps over 1.2 eV, it missed the refractive index measured below the gap by 3% on average, while Abbe numbers were about a quarter too high, and absorption near the edge was often only half the measured."}, "notes": ["The remaining notes are on the crystal's structure and ground state.", "The gap in r²SCAN is typically 20 to 30% too narrow, by our tests."], "structure": {"cell": {"a": 5.182, "c": 10.794}, "sites": [["Zn", "2a", 0, 0, 0], ["Al", "4d", 0, 0.5, 0.25], ["S", "8i", 0.2416, 0.2416, 0.374]], "relaxed_in": "r²SCAN", "starting_structure": "a calculated one from the Alexandria database"}, "values": {"refractive_index_at_long_wavelengths": 2.19, "electronic_permittivity": 4.8, "refractive_index_at_589_nm": 2.26, "refractive_index_at_589_nm_by_polarisation": {"across c": 2.25, "along c": 2.27}, "birefringence_at_long_wavelengths": 0.018, "birefringence_at_589_nm": 0.019, "abbe_number": 24, "onset_of_direct_absorption_at_1_per_μm_eV": 4.34, "onset_above_band_gap_eV": 0.27, "onset_of_direct_absorption_at_10_per_μm_eV": 5.24, "direct_absorption_at_589_nm_per_μm": 0, "efficiency_of_an_ideal_solar_cell_0.5_μm_thick_by_direct_absorption_percent": 0.0}, "ground_state": {"method": "r²SCAN", "program": "dft", "energy_above_hull_meV_per_atom": 15, "magnetic_order": "none"}, "notes_on_the_results": {"notes": ["Every transition is moved up by 0.57 eV, which makes the least direct gap 4.07 eV, as in HSE06. That is also its band gap, to within 0.02 eV.", "The transition across r²SCAN's least direct gap, at Γ, is weak: its Kane energy 2|p|²/m is 0.07 eV, as a mean over polarisations (0.11 across c and 0.00 along c). That is summed over the 2 transitions within about 0.03 eV of the lowest. The first transition at that point whose mean Kane energy is 1 eV or more lies 0.21 eV higher.", "Some polarisation reaches 1 per μm at 4.30 eV, and at 4.59 eV all of them do, a spread of 0.29 eV. By axis, it is first reached at 4.30 eV across c and 4.59 eV along c.", "Up to 11 eV, the mean ε₂, smoothed by 0.1 eV, has a peak of 12 at 7.1 eV.", "The onsets share the error of HSE06's gap. In our tests on crystals other than halides to which it gave 4 to 6 eV, HSE06 missed 14 measured band gaps by 0.4 eV on average, nearly always too narrow, and 28 edges of absorption by as much, either way.", "The remaining notes are on the crystal's structure and ground state.", "The crystal lies 15 meV per atom above another structure of this formula, a measured one (COD 2310489) in space group Fd-3m."]}, "run_times": {"this_property": ["HSE06 single point with band energies (7 atoms, 32 k-points, bands at 2 k-points): 8 s on 16 vCPUs (Intel Xeon).", "r²SCAN single point with independent-particle optics (7 atoms, 147 k-points, 50 bands, k·p interpolation between the k-points): 26 s on 4 vCPUs (AMD EPYC).", "r²SCAN single point with independent-particle optics (7 atoms, 147 k-points, 1 k-point for the optics, 14 empty bands): 7 s on 4 vCPUs (AMD EPYC).", "Together these used 4.3 vCPU-minutes."]}}